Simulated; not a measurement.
{"formula": "Sr2NiPdP2", "space_group": "P-6m2", "property": "Bader charges", "method": {"name": "r²SCAN, with Bader's analysis of the density", "program": "our DFT code", "known_error": "In our tests on over 100 crystals, our DFT code's and VASP's mean charges of an element differed by 0.01 e in the median, and by about 0.3 e at most, in perchlorates, where our DFT code's match a calculation with all the electrons."}, "notes": ["Sites are numbered by element in the order of the structure's list, and are given only where an element's atoms differ by 0.05 e or more.", "A Bader charge is not an oxidation state: in a salt it's usually smaller, and in an alloy it also counts how the atoms share the space.", "Our own script averages the atoms' charges, and gives any maximum of the density on a bond between two like atoms of a non-metal or metalloid to those atoms.", "Electrons between the atoms, as in an electride, count as an atom's unless the density has a maximum there."], "caution": "The crystal's structure or ground state is in some doubt; see the notes after the results.", "structure": {"cell": {"a": 4.036, "c": 8.947}, "sites": [["Sr", "2g", 0, 0, 0.2444], ["Ni", "1c", "1/3", "2/3", 0], ["Pd", "1f", "2/3", "1/3", 0.5], ["P", "1d", "1/3", "2/3", 0.5], ["P", "1e", "2/3", "1/3", 0]], "relaxed_in": "r²SCAN", "starting_structure": "a calculated one from the Open Quantum Materials Database"}, "values": {"mean_charges_e": {"Sr": 1.41, "Ni": -0.21, "Pd": -0.57, "P": -1.02}, "charges_of_unlike_sites_e": {"P1": -0.83, "P2": -1.21}, "mean_basin_volumes_Å3": {"Sr": 18.4, "Ni": 17.8, "Pd": 22.4, "P": 24.6}}, "ground_state": {"method": "r²SCAN", "program": "our DFT code", "energy_above_hull_meV_per_atom": 49, "magnetic_order": "ferromagnetic", "kind_of_order_is_decided_in_this_method": false}, "notes_on_the_results": {"notes": ["The remaining notes are on the crystal's structure and ground state.", "The magnetic order is undecided, since the lowest states are too close to rank with confidence. DFT often gives a metal weak moments that the real one lacks, so this one's may not be real."]}, "run_times": {"this_property": ["Our DFT code, r²SCAN single point with Bader charges (6 atoms, 864 k-points, spin-polarised): 80 s on 4 vCPUs (AMD EPYC)."]}}